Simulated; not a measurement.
{"formula": "CaRu2Ge2", "space_group": "Fddd", "property": "Mössbauer parameters", "of": {"nucleus": "99Ru"}, "method": {"name": "r²SCAN", "program": "our DFT code", "known_error": "In our tests its isomer shifts missed 11 measured ones by 0.06 mm/s on average, of a range of 1.9."}, "notes": ["The parameters are for atoms at rest. Velocities are for the γ ray of 89.4 keV. The coupling is eQVzz, for the excited level's tabulated quadrupole moment Q of +231 mb (Stone, IAEA, INDC(NDS)-0833, 2021).", "The isomer shift is against Ru metal, from the density at the nucleus by a straight line that is fitted to the measured shifts of 11 sites. Four of those are complex ions, which we calculated in salts of our own choice. We haven't compared this nucleus's calculated couplings with measured ones."], "caution": "The crystal's structure or ground state is in some doubt; see the notes after the results.", "structure": {"origin_choice": 2, "cell": {"a": 5.824, "b": 10.252, "c": 13.048}, "sites": [["Ca", "8a", 0.125, 0.125, 0.125], ["Ru", "16g", 0.125, 0.125, 0.5078], ["Ge", "16f", 0.125, 0.4419, 0.125]], "relaxed_in": "r²SCAN", "starting_structure": "a guess, made by putting other elements into another crystal's structure, and relaxing or resizing it with learned potentials"}, "values": {"sites": {"Ru": {"isomer_shift_mm_per_s": -0.38, "quadrupole_coupling_mm_per_s": 0.71, "Vzz_1e21_V_per_m2": 9.19, "asymmetry": 0.01, "Vzz_axis": "at 62° to its shortest bond (to Ge)"}}}, "ground_state": {"method": "r²SCAN", "program": "our DFT code", "energy_above_hull_meV_per_atom": 37, "magnetic_order": "none"}, "repeats": [{"of": "a Mössbauer calculation", "report": ["Mössbauer parameters of ⁹⁹Ru, by VASP in r²SCAN, for the crystal at rest and without moments. Every atom is held where it was in our DFT code's calculation of the quadrupole splitting.", "Ru: quadrupole coupling eQVzz +0.85 mm/s, from Vzz = +10.9 at 63° to its shortest bond (to Ge) and η = 0.00.", "Vzz is in 10²¹ V/m², and the coupling is for Q = +231 mb, which is the excited level's.", "By ABINIT in r²SCAN, with every atom held where it was in our DFT code's calculation, the isomer shift of ⁹⁹Ru is −0.38 mm/s at Ru. ABINIT freezes the core electrons, so it has a straight-line calibration of its own, which misses 11 measured sites by 0.06 mm/s on average.", "ABINIT's shift is for our DFT code's structure, and comes from a line of its own, fitted to nearly the same measured crystals. The number of sites follows from the structure, which the repeat holds, so it isn't checked."]}], "notes_on_the_results": {"notes": ["By Löwdin's projections, Ru's d orbitals hold 7.59 electrons, and dxy + dx²−y² − (dxz + dyz)/2 − dz² is −0.24, with z along the axis of Vzz. These counts move charge from anions to cations, so they compare only between sites with like neighbours, and to about 0.03 electron. A positive imbalance makes Vzz more positive, but uneven p orbitals, which aren't counted, often outweigh it.", "The remaining notes are on the crystal's structure and ground state.", "The crystal lies 37 meV per atom above another structure of this formula, one from the Materials Project in space group I4/mmm."]}, "run_times": {"this_property": ["Our DFT code, r²SCAN single point with electric field gradients, 2 runs (10 atoms): 12 s (2,048 k-points) and 12 s (1,152 k-points) on 16 vCPUs (AMD EPYC).", "Our DFT code, r²SCAN single point (10 atoms, 480 k-points): 44 s on 4 vCPUs (Intel Xeon).", "Together these used 9.3 vCPU-minutes."]}}